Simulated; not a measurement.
{"formula": "SrIrGa", "space_group": "C2/m", "property": "Mössbauer parameters", "of": {"nucleus": "193Ir"}, "method": {"name": "r²SCAN", "program": "dft", "known_error": "These runs use's own PAW data, which differ from the ground state's."}, "notes": ["Spin–orbit coupling is left out, which can move the gradients at and beside Ir. In our tests it moved some heavy elements' by next to nothing, and Bi's in Bi₂Se₃ by over half."], "structure": {"cell": {"a": 11.33, "b": 4.208, "c": 7.477, "beta": 129.79}, "sites": [["Sr", "4i", 0.0683, 0, 0.334], ["Ir", "4i", 0.3623, 0, 0.9156], ["Ga", "4i", 0.2872, 0, 0.1777]], "relaxed_in": "r²SCAN", "starting_structure": "a calculated one from the Alexandria database"}, "values": {"sites": {"Ir": {"isomer_shift_mm_per_s": 1.38, "quadrupole_splitting_mm_per_s": -0.41, "Vzz_1e21_V_per_m2": -2.61, "asymmetry": 0.31, "Vzz_axis": "at 38° to its shortest bond (to Ir)"}}}, "ground_state": {"method": "r²SCAN", "program": "dft", "energy_above_hull_meV_per_atom": 46, "magnetic_order": "none"}, "notes_on_the_results": {"notes": ["The parameters are for atoms at rest. Velocities are for the γ ray of 73 keV. The splitting has the sign of eQVzz, for the ground level's tabulated quadrupole moment Q of +751 mb (Stone, IAEA, INDC(NDS)-0833, 2021).", "At Ir, a coarser mesh of k-points changes the quadrupole splitting by 0.03 mm/s.", "By Löwdin's projections in the DFT code, Ir's d orbitals hold 8.12 electrons, and dxy + dx²−y² − (dxz + dyz)/2 − dz² is +0.05, with z along the axis of Vzz. These counts move charge from anions to cations, so they compare only between sites with like neighbours, and to about 0.03 electron. A positive imbalance makes Vzz more positive, but uneven p orbitals, which aren't counted, often outweigh it.", "The isomer shift is against Ir metal, from the density at the nucleus by a straight line that is fitted to the measured shifts of 7 sites. So few sites make the known error itself unsure, and five of them are complex ions, which we calculated in salts of our own choice.", "The remaining notes are on the crystal's structure and ground state.", "The crystal lies 46 meV per atom above another structure of this formula, one from OQMD in space group P4/nmm."]}, "run_times": {"this_property": ["r²SCAN single point with electric field gradients (6 atoms, 3,200 k-points): 36 s on 16 vCPUs (Intel Xeon).", "r²SCAN single point with electric field gradients on a coarser k-mesh as a check (6 atoms, 1,536 k-points): 87 s on 4 vCPUs (Intel Xeon).", "r²SCAN single point (6 atoms, 672 k-points): 50 s on 4 vCPUs (Intel Xeon).", "Together these used 19 vCPU-minutes."]}}